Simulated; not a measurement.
{"material": "amorphous SiO₂/largely crystalline HfO₂ with an oxide layer of 50% Ge and 50% Sr, at 3.6×10¹⁴ cations/cm²", "family": "thinner and thicker dipole layers between amorphous silica and largely crystalline hafnia", "design": {"dopant": "Sr", "codopant": "Ge", "share": 50, "cations": 4}, "added_cations_1e14_per_cm2": {"Ge": 1.81, "Sr": 1.81}, "method": "Learned potentials made this structure. NEP89 quenched the two films, and PET-MAD relaxed them, and then, with every mass set to 25 u, melted the middle of the stack at 5000 K, held it at 3200 K for 4.5 ps, cooled it to 1400 K in 9 ps and then to 100 K, and relaxed it. r²SCAN at 500 eV (PAW, Γ point, dipole correction) then relaxed it for up to 12 steps, towards 0.12 eV/Å. Atoms tagged 0 stayed where the potentials put them, and those tagged 2 moved as one body. The undoped stacks' and crystalline oxides' values were calculated beforehand in the DFT code, with the same PAW files. A threshold shift is the vacuum step of a blank, which is the same stack with a layer of HfO₂, less this stack's. The blank's layer has as many cations as this one. What HSE06 adds to the blank is taken from a blank with eight. No cell was tested for whether bonds still join the silica to the hafnia.", "check_against_measurements": "At this dose the method failed its check. With La, Al and Y, mean shifts from the blank were 0.165 V off, where predicting no shift gives 0.166, though the three came out in the measured order. From the stack with no layer, which wasn't the check's zero, they were 0.05 V off. The measured values were interpolated or scaled from other doses, and the other elements and quantities are unchecked at this one. No measured shift was compared for Ge. Measured with Sr alone, in other stacks: the most negative of five caps of unknown dose (Kirsch et al., Applied Physics Letters, 2008), whose shifts were 0.25 to 0.6 V in size (Sivasubramani et al., VLSI Symposium 2007).", "limits": "There is no silicon channel, gate metal or fixed charge, and the layer was put at the interface by hand. The potentials have no explicit long-range electrostatics. PET-MAD's energies favour large dipoles more than r²SCAN's do, so it probably exaggerates differences between layers. The slab's free faces can set its gap. The melt's height is fixed by an assumed volume for each oxide, which the added thickness mostly repeats.", "note": "This is one small glass. Its step scatters from glass to glass by 0.6 to 1.2 V, depending on the layer, so only the mean of many is a prediction. A state's shares are as the DFT code divides it among the atoms, and another division would give other shares.", "zero_of_the_shifts": "The blank only adds HfO₂ to HfO₂, which should shift nothing, yet its vacuum step lies 0.21 ± 0.05 V from that of the stack with no layer, for an unknown cause. So the zero of these shifts is unsure by about that much, and those from the blank were mostly more negative than the measured ones.", "threshold_shift_of_all_cells_V": {"mean": -0.44, "standard_error": 0.072, "cells": 128, "mean_from_the_stack_with_no_layer": -0.226}, "r2SCAN": {"vacuum_step_hafnia_less_silica_eV": 0.099, "slab_gap_eV": 3.956, "highest_filled_state_shares": {"O": 0.95, "Si": 0.0, "Hf": 0.04, "Ge": 0.0, "Sr": 0.0}, "lowest_empty_state_shares": {"O": 0.69, "Si": 0.19, "Hf": 0.09, "Ge": 0.02, "Sr": 0.02}, "threshold_shift_V": -0.86, "largest_force_left_eV_per_angstrom": 0.038, "dopants": {"Ge": {"effective_coordination_number": 4.18, "oxygen_bond_angstrom": 1.789, "share_of_its_oxygens_on_Si": 0.22, "share_of_its_oxygens_on_Hf": 0.67}, "Sr": {"effective_coordination_number": 5.48, "oxygen_bond_angstrom": 2.488, "share_of_its_oxygens_on_Si": 0.08, "share_of_its_oxygens_on_Hf": 0.83}}, "Si_O_Si_bridges": 47, "oxygens_on_one_Si": 2, "O_O_bonds": 0}, "structure_from_the_learned_potentials": {"cell_angstrom": [10.5, 10.5, 28.0], "elements": "O Si O O O Si Si Si Si O O Si O O Si O O Si O O O Si O O O O O Si Si Si O O O O O Si O Si O Si O O O Si Si O O O Si Si O O Si O Si O O O O O O Si O O Si O O O O O O Si Hf O O Hf O Hf O Hf O O Hf O Hf O O O O O Hf Hf Hf O O Hf O O O Hf O Hf O Hf O O O O Hf Hf Hf Hf O Hf O O O Hf O O O O O Hf O Hf O O O O Hf O O O O Hf O O O O O Hf O O Ge O O Ge Sr O O O O Sr", "tags": "0001011010000111101011011110001101000101110000011001111010000110010101112222112111222211111122212211222211112211122221122121221111122111212222111111111111", "positions_angstrom": [[9.705, 2.914, 5.382], [5.353, 4.503, 6.792], [2.316, 9.972, 5.906], [6.331, 3.566, 10.606], [0.91, 6.389, 7.722], [9.315, 5.902, 12.054], [5.075, 0.028, 11.824], [0.956, 6.766, 6.123], [1.472, 6.999, 11.754], [6.154, 0.969, 7.988], [7.594, 1.298, 5.82], [10.492, 2.656, 8.532], [0.578, 3.699, 7.436], [7.591, 8.331, 10.858], [5.013, 2.715, 10.956], [1.442, 7.185, 10.137], [2.158, 10.063, 10.31], [9.18, 1.547, 6.158], [5.249, 10.131, 10.253], [6.654, 5.392, 6.413], [1.534, 3.077, 11.384], [2.195, 9.801, 11.916], [1.204, 1.643, 8.91], [0.846, 10.404, 12.578], [8.891, 6.19, 10.503], [5.432, 1.614, 12.086], [8.11, 5.778, 13.107], [7.882, 5.614, 7.418], [3.874, 9.891, 6.443], [2.011, 6.292, 8.908], [10.471, 7.018, 12.379], [6.304, 6.234, 10.033], [5.508, 2.968, 6.275], [2.229, 5.612, 12.098], [10.183, 0.298, 5.809], [0.75, 9.684, 6.372], [4.953, 0.424, 5.74], [7.702, 7.066, 9.815], [9.308, 1.839, 7.757], [2.51, 4.335, 11.141], [10.124, 0.005, 10.253], [3.966, 3.772, 11.561], [0.666, 5.363, 5.3], [6.073, 1.426, 6.422], [3.725, 6.947, 6.605], [9.153, 5.271, 6.574], [5.13, 4.514, 8.413], [2.343, 4.842, 9.597], [10.422, 3.182, 11.375], [10.303, 4.247, 6.115], [4.221, 5.457, 6.148], [9.914, 3.339, 9.852], [0.97, 0.083, 9.327], [8.64, 10.157, 12.393], [6.326, 4.708, 9.48], [3.804, 10.355, 8.007], [9.734, 1.917, 12.065], [2.442, 7.147, 5.669], [4.506, 8.368, 6.368], [0.769, 9.697, 8.005], [0.193, 8.203, 5.906], [7.551, 8.975, 12.386], [6.071, 9.599, 12.641], [7.91, 7.113, 8.069], [4.909, 0.551, 8.957], [2.298, 8.247, 12.335], [7.689, 4.542, 8.64], [4.391, 1.935, 9.678], [3.37, 6.848, 8.202], [3.576, 10.46, 12.453], [10.028, 4.48, 12.178], [9.958, 0.343, 11.838], [0.878, 6.63, 22.262], [0.869, 2.628, 20.694], [0.877, 5.153, 20.878], [4.376, 1.376, 22.274], [7.871, 3.977, 17.098], [2.672, 10.268, 17.437], [2.627, 5.479, 22.694], [0.8, 2.294, 18.594], [0.965, 3.659, 17.056], [1.192, 8.964, 16.998], [6.125, 4.039, 21.168], [6.128, 0.228, 22.7], [0.874, 1.373, 22.274], [7.874, 10.406, 20.88], [9.542, 1.348, 18.459], [2.66, 3.76, 19.066], [2.666, 9.036, 19.065], [4.185, 6.2, 16.977], [5.871, 4.988, 16.798], [4.377, 2.413, 18.554], [7.876, 6.629, 22.264], [4.372, 7.877, 20.686], [0.876, 10.408, 20.872], [9.795, 5.087, 17.123], [2.624, 2.67, 22.648], [7.871, 2.629, 20.688], [9.746, 3.918, 15.336], [8.036, 2.781, 15.411], [6.128, 7.919, 22.642], [7.875, 1.378, 22.272], [4.377, 10.404, 20.885], [2.626, 4.037, 21.172], [9.667, 3.825, 18.985], [2.608, 1.225, 18.854], [4.381, 1.028, 16.883], [6.261, 3.508, 15.064], [6.125, 9.291, 21.17], [9.625, 9.294, 21.158], [6.057, 10.302, 17.455], [2.606, 5.079, 17.529], [6.124, 1.213, 18.893], [4.376, 6.624, 22.269], [2.619, 7.922, 22.639], [9.618, 2.674, 22.65], [7.871, 7.879, 20.679], [0.852, 7.708, 18.525], [7.848, 8.23, 13.783], [9.627, 5.484, 22.692], [4.375, 5.153, 20.879], [4.391, 9.048, 17.12], [9.626, 7.924, 22.629], [4.438, 7.576, 18.524], [4.372, 2.625, 20.689], [2.624, 9.29, 21.164], [2.641, 6.529, 18.93], [9.501, 6.532, 18.547], [6.26, 6.216, 15.268], [6.335, 6.507, 18.238], [7.92, 7.805, 18.549], [9.627, 0.23, 22.69], [6.126, 5.478, 22.692], [9.66, 8.986, 19.014], [6.086, 8.994, 19.083], [7.842, 2.468, 18.597], [2.621, 0.227, 22.693], [1.005, 6.2, 17.019], [7.875, 5.156, 20.877], [0.878, 7.878, 20.675], [6.123, 2.67, 22.643], [9.624, 4.041, 21.173], [6.013, 3.763, 18.905], [7.44, 1.353, 16.708], [7.773, 6.672, 14.607], [1.913, 2.841, 14.439], [7.56, 9.04, 16.995], [0.575, 2.526, 15.419], [9.641, 10.181, 16.552], [8.891, 6.524, 15.921], [9.65, 1.496, 14.956], [1.213, 1.203, 16.695], [4.177, 3.705, 16.917], [4.154, 2.379, 14.706]]}, "structure_after_r2SCAN": {"cell_angstrom": [10.5, 10.5, 28.0], "elements": "O Si O O O Si Si Si Si O O Si O O Si O O Si O O O Si O O O O O Si Si Si O O O O O Si O Si O Si O O O Si Si O O O Si Si O O Si O Si O O O O O O Si O O Si O O O O O O Si Hf O O Hf O Hf O Hf O O Hf O Hf O O O O O Hf Hf Hf O O Hf O O O Hf O Hf O Hf O O O O Hf Hf Hf Hf O Hf O O O Hf O O O O O Hf O Hf O O O O Hf O O O O Hf O O O O O Hf O O Ge O O Ge Sr O O O O Sr", "tags": "0001011010000111101011011110001101000101110000011001111010000110010101112222112111222211111122212211222211112211122221122121221111122111212222111111111111", "positions_angstrom": [[9.705, 2.914, 5.382], [5.353, 4.503, 6.792], [2.316, 9.972, 5.906], [6.332, 3.562, 10.603], [0.91, 6.389, 7.722], [9.316, 5.932, 12.021], [5.036, 0.007, 11.802], [0.956, 6.766, 6.123], [1.469, 6.996, 11.756], [6.154, 0.969, 7.988], [7.594, 1.298, 5.82], [10.492, 2.656, 8.532], [0.578, 3.699, 7.436], [7.548, 8.378, 10.768], [5.017, 2.711, 10.945], [1.44, 7.178, 10.135], [2.144, 10.062, 10.301], [9.18, 1.547, 6.158], [5.214, 10.107, 10.236], [6.654, 5.392, 6.413], [1.539, 3.073, 11.282], [2.153, 9.798, 11.904], [1.204, 1.643, 8.91], [0.788, 10.383, 12.551], [8.917, 6.247, 10.466], [5.433, 1.581, 12.045], [8.056, 5.771, 12.987], [7.882, 5.614, 7.418], [3.874, 9.891, 6.443], [2.011, 6.292, 8.908], [10.47, 7.042, 12.373], [6.317, 6.229, 10.033], [5.508, 2.968, 6.275], [2.234, 5.607, 12.078], [10.183, 0.298, 5.809], [0.75, 9.684, 6.372], [4.953, 0.424, 5.74], [7.702, 7.08, 9.791], [9.308, 1.839, 7.757], [2.514, 4.337, 11.115], [10.102, -0.003, 10.226], [3.957, 3.75, 11.553], [0.666, 5.363, 5.3], [6.073, 1.426, 6.422], [3.725, 6.947, 6.605], [9.153, 5.271, 6.574], [5.13, 4.514, 8.413], [2.371, 4.847, 9.571], [10.435, 3.215, 11.336], [10.303, 4.247, 6.115], [4.221, 5.457, 6.148], [9.908, 3.385, 9.814], [0.954, 0.086, 9.326], [8.552, 10.21, 12.305], [6.328, 4.708, 9.483], [3.804, 10.355, 8.007], [9.713, 1.944, 11.96], [2.442, 7.147, 5.669], [4.506, 8.368, 6.368], [0.769, 9.697, 8.005], [0.193, 8.203, 5.906], [7.51, 8.99, 12.3], [6.014, 9.559, 12.616], [7.91, 7.113, 8.069], [4.909, 0.551, 8.957], [2.302, 8.252, 12.32], [7.689, 4.542, 8.64], [4.394, 1.936, 9.663], [3.37, 6.848, 8.202], [3.532, 10.491, 12.437], [10.07, 4.533, 12.11], [9.911, 0.364, 11.807], [0.566, 6.386, 21.764], [0.557, 2.384, 20.196], [0.565, 4.909, 20.38], [4.064, 1.132, 21.776], [7.545, 3.774, 16.674], [2.361, 10.032, 16.941], [2.315, 5.235, 22.196], [0.505, 2.024, 18.128], [0.636, 3.427, 16.625], [0.883, 8.74, 16.492], [5.813, 3.795, 20.67], [5.816, -0.016, 22.203], [0.562, 1.129, 21.776], [7.562, 10.162, 20.382], [9.227, 1.121, 17.935], [2.34, 3.514, 18.571], [2.351, 8.796, 18.56], [3.864, 5.991, 16.496], [5.546, 4.785, 16.358], [4.055, 2.179, 18.077], [7.564, 6.385, 21.767], [4.06, 7.633, 20.189], [0.564, 10.164, 20.375], [9.469, 4.838, 16.824], [2.312, 2.426, 22.151], [7.559, 2.385, 20.191], [9.401, 3.815, 14.936], [7.706, 2.643, 14.971], [5.816, 7.675, 22.144], [7.563, 1.134, 21.775], [4.065, 10.16, 20.388], [2.314, 3.794, 20.675], [9.357, 3.562, 18.522], [2.301, 0.967, 18.381], [4.061, 0.818, 16.398], [5.939, 3.395, 14.625], [5.813, 9.047, 20.672], [9.313, 9.05, 20.661], [5.738, 10.071, 16.967], [2.288, 4.875, 17.066], [5.806, 0.975, 18.416], [4.064, 6.38, 21.771], [2.307, 7.678, 22.142], [9.306, 2.43, 22.152], [7.559, 7.635, 20.182], [0.544, 7.487, 18.046], [7.868, 8.202, 13.649], [9.315, 5.24, 22.194], [4.063, 4.909, 20.381], [4.077, 8.823, 16.625], [9.314, 7.68, 22.132], [4.133, 7.36, 18.041], [4.06, 2.381, 20.191], [2.312, 9.046, 20.667], [2.337, 6.294, 18.458], [9.252, 6.261, 18.265], [5.954, 6.118, 14.855], [6.008, 6.275, 17.789], [7.649, 7.538, 18.003], [9.315, -0.014, 22.192], [5.814, 5.234, 22.195], [9.342, 8.758, 18.468], [5.791, 8.755, 18.573], [7.507, 2.205, 18.114], [2.309, -0.017, 22.195], [0.66, 5.966, 16.571], [7.563, 4.912, 20.379], [0.566, 7.634, 20.178], [5.811, 2.426, 22.146], [9.312, 3.797, 20.675], [5.683, 3.529, 18.401], [7.086, 1.166, 16.206], [7.514, 6.647, 14.44], [1.563, 2.772, 14.012], [7.23, 8.839, 16.477], [0.255, 2.401, 15.019], [9.329, 9.956, 16.044], [8.444, 6.475, 15.902], [9.348, 1.368, 14.554], [0.938, 0.997, 16.198], [3.855, 3.501, 16.455], [3.803, 2.235, 14.35]]}, "run_times": ["melt and quench of 2 cells with the learned potential PET-MAD, 64 runs (154 atoms): 1,842 to 5,367 s each on 4 vCPUs (AMD EPYC, Intel Xeon).", "r²SCAN relaxation, 128 runs (154 atoms): 109 to 813 s each on 16 vCPUs (AMD EPYC, Intel Xeon).", "HSE06 single point, 4 runs (154 atoms): 447 to 645 s each on 16 vCPUs (AMD EPYC)."]}